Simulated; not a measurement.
{"formula": "AgNi4Se8", "space_group": "F-43m", "property": "plasma frequency and Fermi velocity", "method": {"name": "r²SCAN", "program": "The DFT code and BoltzTraP2 26.3.1", "known_error": "In our tests on 28 metals, its plasma frequencies missed the measured ones by 13% in the median and were mostly too high, most of all in the magnets Fe and FeSn, at 1.7 and 2.6 times the measured."}, "notes": ["BoltzTraP2 interpolated the bands from 35 irreducible k-points. The sums over the Fermi surface are at 300 K, without spin–orbit coupling. The plasma frequency is Drude's, unscreened. All electrons are taken to have one mean free path λ, which isn't calculated. Correlations that make electrons heavier are left out."], "structure": {"cell": {"a": 10.173}, "sites": [["Ag", "4a", 0, 0, 0], ["Ni", "16e", 0.3777, 0.3777, 0.3777], ["Se", "16e", 0.142, 0.142, 0.142], ["Se", "16e", 0.6122, 0.6122, 0.6122]], "relaxed_in": "r²SCAN", "starting_structure": "a calculated one from the Alexandria database"}, "values": {"plasma_frequency_eV": 2.53, "rms_fermi_velocity_1e5_m_per_s": 2.98, "resistivity_times_mean_free_path_1e-16_ohm_m2": 24.1}, "ground_state": {"method": "r²SCAN", "program": "dft", "energy_above_hull_meV_per_atom": 38, "magnetic_order": "none"}, "notes_on_the_results": {"notes": ["On their own k-mesh, these sums have 0.56 states per eV and atom at the Fermi level."]}, "run_times": {"this_property": ["r²SCAN single point with band energies, 2 runs (13 atoms, 6×6×6 k-mesh): 24 s (bands at 20 k-points) and 32 s (bands at 35 k-points) on 4 vCPUs (AMD EPYC).", "r²SCAN single point with band energies (13 atoms, 6×6×6 k-mesh, bands at 320 k-points): 49 s on 16 vCPUs (AMD EPYC).", "BoltzTraP2, band interpolation and Boltzmann transport, 2 runs (13 atoms, 7 bands): 3 s (20 irreducible k-points) and 3 s (35 irreducible k-points) on 4 vCPUs (AMD EPYC).", "Together these used 17 vCPU-minutes."]}}